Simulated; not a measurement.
{"film": "Ru", "face": "Ru(0001)", "precursor": "Ru(dmbd)(CO)3", "co_reactants": ["NH3"], "abbreviations": {"dmbd": "2,3-dimethylbutadiene, C6H10"}, "about": "A calculated cycle of thermal atomic layer deposition (ALD), in growth on one face of the film itself, so it says nothing of nucleation on another material. Its values are calculated, and use a measurement only where they say so. The precursor and the process may never have been tried, and volatility wasn't calculated. * marks an adsorbed species, (g) a gas and (s) a solid. Formulas show which atoms are joined, and no multiple bonds.", "caveat": "In rev-vdW-DF2's tests of this slab with Cl, CO and an adatom, a finer k-mesh than the energies' moved an energy of adsorption by up to 0.01 eV (0.5%), a wider cell (where the site was the same) by 0.01 eV (0.6%), and more held layers by 0.07 eV (3.3%), where the percentages are of those energies' mean size.", "series": ["Thermal ALD on Ru(0001) with NH3, in which the metal's precursor changes", "Thermal ALD on Ru(0001) from Ru(dmbd)(CO)3, in which the co-reactant changes", "Thermal ALD from Ru(dmbd)(CO)3 and NH3, in which the film or its face changes"], "conditions": "Ru(dmbd)(CO)3 at 10 Pa for 2 s, then NH3 at 100 Pa for 10 s, each followed by 5 s in vacuum.", "method": {"slab": "The slab was cut from the crystal at rev-vdW-DF2's lattice (a = 2.711, c = 4.276 Å), and is 6.4 Å thick, with its lowest 50% of atoms held.", "dft": "Plane-wave PAW DFT in our DFT code. Each adsorbed fragment and each step was calculated alone on a slab about 11 to 14 Å wide. Learned potentials proposed poses and paths, and rev-vdW-DF2 gave the structures and the adsorbates' harmonic vibrations. r²SCAN+rVV10, optB88-vdW and RPBE are single points on those. optB88-vdW is close kin to rev-vdW-DF2, so their agreement shows little. RPBE has no dispersion, and can leave a molecule unbound on those structures, which acts as a false barrier to its landing, so its kinetics means little for bulky precursors.", "network": "The steps were listed by rule: the loss of each ligand, the scissions of small fragments, chosen transfers of H and of ligands, and the ways to volatile products. A step outside that list may be faster. A metal complex or silane that any of our cycles doses is taken only in the pose in which it lands, even where a step makes it on the face. Some have a form that is lower by 0.2 to about 2 eV, so such a step can be far too slow. A larger ligand breaks down only by the one or two routes that a rough search with the learned potential PET-MAD found easiest, and takes H in one order. That choice matters: for one Ru precursor, adding other cycles' carbon fragments cut the growth 7 to 600 times, and the precursor's own deposition thousands of times.", "rates": "Harmonic transition-state theory, on the adsorbates' own modes less a saddle's lowest, with those under 50 cm⁻¹ raised to that, and ideal gases with their full entropy. There's no tunnelling, and equivalent paths count once. Diffusion and a molecule's landing in its adsorbed state are assumed to have no barrier. An atom joins or leaves a solid, with no barrier, as a bare adatom. On a flat face a lone one usually lies well above the solid, so the last ligand may leave more easily at a real step or island. A metal atom can also do so with one of the face's O, as at a kink, and in a further run with one halogen. Either can give etching, which may or may not be real. Where DFT's layers of a compound film's own elements, or of Al or Zn, gather into islands, atoms also pass straight between those and the solids, which can speed etching as well as growth, though a step's values are a lone adatom's. Other atoms first have to leave theirs.", "simulation": "Our own mean-field rate equations, with 15 sites a nm² and nothing fitted to measurements, ran from the clean face for up to 100 cycles. Residues can go on building up for thousands, so even a growth that isn't marked as still changing may later fall, or stop. By-products never return, one with a metal, Si or B but no C or H leaves no faster than its vapour pressure in that functional allows (where it isn't also a reactant, and the calculated solids and 100 Pa of O2 can make it up; RPBE's is often many powers of ten above the others', and can give false etching), and the face keeps its structure. In a cycle, residues stay on top and block the face, and a solid that their chemical potentials favour is only noted. The precursor was also run by itself, on the steps that all its cycles on this face share, and once more with its metal's carbides, nitrides, oxides and phosphides free to grow and one atomic layer of the film within reach. Any carbon of its own can also become graphite, with no barrier, in a third such run, and in no other. In those three its own O, and its N except on a nitride, are crowded as its other fragments are. No other solid has a surface of its own, so the model can miss the growth of an oxide that ends a real window. The cycles ended sooner only where they repeated exactly, or were very slow to integrate. Any others are marked as still changing if their deposit varied by over 5% plus 0.005 atoms a nm² in the last 30, unless they swing. A swing's mean can depend on the time steps. Bare foreign adatoms that are under 1e-20 a site name no solid, unless the face also holds islands of them, or bare carbon chains.", "crowding": "A fragment's binding weakens as in DFT's layers of it, or of one with the same two or more atoms other than H, and steeply beyond the densest, which a small cell can make too sharp for a large ligand. Any other, and NH3, is raised by the layer's spreading pressure times its van der Waals footprint, and if it's volatile by at most its binding. Any attraction in DFT's layers is left out, unless single atoms gather into islands. A gas with a calculated vapour pressure counts as volatile above 1e-4 Pa, a sharp switch that can itself start or stop the growth. Only this cycle's own layers lend their curves, so another cycle on this face may crowd the same fragment differently. A molecule that may lie on top of the layer takes almost no room, so one that evaporates slowly can pile up past a layer. A metal complex's saddle is raised as its reactants are, and any other by the mean of its two sides. There are no hydrogen bonds between unlike species, so NH3 and H2O are hindered too much. In 5678 of our rev-vdW-DF2 calculations of a fragment or a saddle in a layer of another, made after this rule was chosen, the mean rise was 0.52 eV, and 0.80 eV by this rule, whose mean error was 0.50 eV (77% of the rises' mean size). 40% of those layers were of O, CO, Cl or F, and 75% on pure metals. A full layer can jam, since a step's products need their whole size in it, which can give a false lack of growth. Growth can be very sensitive to those sizes: making one residue 7% smaller cut one cycle's a hundredfold, and giving fragments that differ only in H their own sizes, in place of one, moved some onsets by over 200 K, in several functionals alike. The model also assumes that H crowds only H, that bare metal atoms crowd only each other, that a co-reactant's own O, N, halogen, Si, B, Al or Zn species crowd only each other (but for O beside a halide or oxide precursor), and that all the rest crowd each other. In DFT's layers those groups do crowd each other. The assumption stands in for a real layer's defects and for reactions on top of it, so the groups' amounts can add up to more than a real face holds. One further run has a single group. Where a layer was calculated in two cells, and its lone fragment binds more strongly in the wider one than in the narrower, that gain is left out, as is any smaller repulsion."}, "checks_against_measurements": ["This model missed our pass mark against published processes (70% of each outcome right, and temperatures within 50 K, better than guessing their median and 75% in order). So did an earlier version, whose cases guided its changes. It ran at its own doses, on flat faces, and is fitted to no case, but wasn't built blind to any. Growth counted, self-limited or not, at any temperature that the paper tried, unless one foreign solid stayed favoured. The figures are rev-vdW-DF2's. Its new cases are too few for a pass. Of 6 processes that grew the metal, it grew it in 3, but all of those are just old cases with one more dose. In 6 that grew an oxide or a nitride, it grew no metal, but nothing else either. For 7 precursors, its temperatures of decomposition were a mean 219 K from the published ones (42% of the absolute temperature; +162 K with its sign), or 120 K (23%; +40 K) if their carbon can become graphite, against 85 K for guessing their median. Many of the published ones are only upper bounds, and one is disputed. On the old cases, which are no test of the changes, it grew the metal in 19 of the 24 that did (RPBE in 4, and rev-vdW-DF2 in 2 if every adsorbate crowds every other), and wrongly in 3 of the 11 that didn't. It was off by 78 K (16%; +58 K) in 18 lowest reported temperatures of growth, against 47 K for guessing, and by 267 K (50%; +255 K) in 8 of decomposition, or 126 K (24%; +37 K) with graphite, against 86 K. Temperatures outside 50 to 650 °C count as those ends, and without graphite 9 of the 15 precursors didn't decompose below 650 °C. Most of the processes that grew the metal burn the ligands of Ru, Rh or Ir, and none confirms the model's growth from a chloride, or of a silicide or an aluminide.", "Against the tabulated enthalpies of 26 whole reactions of 12 precursors (halides, carbonyls and RuO₄), for each molecule of precursor, the mean absolute error was 1.57 eV (47% of the mean size) in rev-vdW-DF2, 1.59 (47%) in r²SCAN+rVV10, 1.94 (57%) in optB88-vdW and 1.76 (52%) in RPBE. Every one was too far uphill in every method, so the methods' spread doesn't show this error. VASP repeated three of them in all but RPBE, and was a further 0.05 to 0.36 eV uphill (2% to 13% of the error). In rev-vdW-DF2, 93 differences between them of over 0.3 eV (5.1 on average) were 15% off, and 95% had the right sign. So rev-vdW-DF2 missed our pass mark (0.5 eV and 15%). For 3 that burn two precursors' ligands, the mean absolute error was 5.53 eV (8.9% of the mean size) in rev-vdW-DF2, 4.46 (7.1%) in r²SCAN+rVV10, 5.67 (9.1%) in optB88-vdW and 4.88 (7.8%) in RPBE. So rev-vdW-DF2 missed our pass mark (the same).", "Against 15 barriers of small molecules on Ru, Rh, Ir and NiAl, derived from measurements (three are those of functionals that match molecular beams, one of them RPBE), the mean absolute error was 0.41 eV (46% of the mean size) in rev-vdW-DF2, 0.50 (55%) in r²SCAN+rVV10, 0.35 (39%) in optB88-vdW and 0.16 (18%) in RPBE. On average rev-vdW-DF2 put the 7 from the gas 0.56 eV (77%) too low, the 5 splittings on the surface 0.29 eV (31%) too low and the 3 recombinations 0.28 eV (22%) too high. In rev-vdW-DF2, 29 differences between them of over 0.2 eV (0.87 on average) were 58% off, and 86% had the right sign. So rev-vdW-DF2 missed our pass mark (0.2 eV and 25%, with differences under 50% off and 85% right in sign). RPBE met it. Trends between faces are barely tested. No measured case had a halogen, a precursor or a large ligand, or was on Mo or a silicide.", "Against 9 binding energies of H, O and small molecules on Ru, Rh and Ir, derived from measurements, the mean absolute error was 0.33 eV (29% of the mean size) in rev-vdW-DF2, 0.49 (43%) in r²SCAN+rVV10, 0.33 (29%) in optB88-vdW and 0.29 (25%) in RPBE. In rev-vdW-DF2, all of them were too strong. RPBE's error is mostly that of NH₃ and two alkanes, which it binds too weakly or not at all. In rev-vdW-DF2, 7 differences between them of over 0.2 eV (0.61 on average) were 25% off, and 100% had the right sign. So rev-vdW-DF2 missed our pass mark (0.2 eV and 25%, with differences under 50% off and 85% right in sign). Trends between faces are barely tested. No measured case had a halogen, a precursor or a large ligand, or was on Mo or a compound."], "this_network": {"fragments": 72, "steps": {"with a saddle": 103, "with no saddle on their lowest proposed path": 4, "with an estimated top": 3}, "layers": 17}, "how_steps_are_given": "Each functional's list is the reaction energy and the barrier (electronic, in eV), and log10 of the rate constant per second at 200, 300 and 400 °C. All are for the bare face, and count from reactants that lie apart, so crowding changes them. A rate is the constant times each reactant's coverage, and a landing's is for one site at its dose's pressure. The bonds and the prefactor are rev-vdW-DF2's, and the prefactor goes with the electronic barrier at 300 °C. The lists of fastest steps rank only scissions, chosen transfers and desorption, and not additions or most other reverse steps, which may be faster.", "cycle": {"simulation": "rev-vdW-DF2's at 400 °C", "outcome": "self-limited growth", "its last cycle's balance for each Ru atom, to two figures, without traces but with side reactions, which an endless supply of gas can make huge": "Ru(dmbd)(CO)3(g) + 6 NH3(g) → Ru(s) + 0.067 C2H2(g) + 5.9 HCN(g) + 3 CO(g) + 11 H2(g) + 0.07 N2(g)", "route": "One closed route along that cycle's net flows, for one unit of Ru. Others run beside it, so its net reaction needn't be the balance.", "net": {"reaction": "Ru(dmbd)(CO)3(g) + 6 NH3(g) → Ru(s) + 6 HCN(g) + 3 CO(g) + 11 H2(g)", "electronic energy, and free energy at 200, 300 and 400 °C with each gas at 1 bar, in eV": {"rev-vdW-DF2": [16.32, 5.31, 3.57, 1.82], "r²SCAN+rVV10": [18.08, 7.07, 5.34, 3.58], "optB88-vdW": [15.61, 4.6, 2.87, 1.11], "RPBE": [15.17, 4.16, 2.42, 0.66]}, "agreement": "The functionals agree on the sign at 300 °C, where they differ by up to 2.92 eV, or 82% of its mean size.", "by_other_methods": {"about": "Enthalpy at 298 K, partly from measurement. The gases and the solid's free atoms are in each method, in Gaussians, with rev-vdW-DF2's vibrations. The atoms condense by their elements' measured enthalpies of sublimation (CRC Handbook, 2000), and a compound forms from its elements in rev-vdW-DF2. It has no spin–orbit coupling, whose lowering of a heavy atom would put deposition further downhill. No rate or simulation uses it. Against the tabulated enthalpies of 12 reductions of gaseous halides and oxides by H₂, the mean absolute error was 0.46 eV (20% of the mean size) in ωB97M-V, 0.55 (23%) in ωB97M(2) and 0.35 (15%) in CCSD(T). So ωB97M-V missed our pass mark (0.5 eV and 15%). On the 26 reactions by which the slabs' methods were checked, the mean absolute error was 0.72 eV (21% of the mean size) in ωB97M-V, 0.85 (25%) in ωB97M(2) and 0.32 (9.4%) in CCSD(T). On the 3 that burn ligands, the mean absolute error was 1.68 eV (2.7% of the mean size) in ωB97M-V, 1.68 (2.7%) in ωB97M(2) and 0.32 (2.1%) in CCSD(T) (on the 1 that gave a value). No scored case had Rh or Ir.", "enthalpy_at_25_°C_eV": {"CCSD(T)": 12.42, "ωB97M-V": 12.8, "ωB97M(2)": 13.2}}}, "doses": [{"dose": "Ru(dmbd)(CO)3", "sum": "Ru(dmbd)(CO)3(g) → Ru(s) + CH3C(C)CCH* + 3 CO(g) + 3 H2(g) + 1/2 C2*", "steps": [{"step": "Ru(dmbd)(CO)3(g) → Ru(dmbd)(CO)3*", "rev-vdW-DF2": [-3.77, 0.0, 3.7, 3.7, 3.6], "r²SCAN+rVV10": [-4.39, 0.0, 3.7, 3.7, 3.6], "optB88-vdW": [-3.63, 0.0, 3.7, 3.7, 3.6], "RPBE": [-0.92, 0.0, 3.7, 3.7, 3.6]}, {"step": "Ru(dmbd)(CO)3* → Ru(CH3C(CH)C(CH2)CH3)(CO)3* + H*", "note": "Its top is the highest of several saddles.", "rev-vdW-DF2": [-0.33, 0.28, 12.8, 12.9, 13.0], "r²SCAN+rVV10": [-0.41, 0.17, 13.0, 13.1, 13.1], "optB88-vdW": [-0.18, 0.41, 11.4, 11.7, 12.0], "RPBE": [-0.36, 0.57, 9.6, 10.3, 10.8], "bonds_at_the_saddle": "C–H 1.59 Å", "log10_prefactor": 15.3}, {"step": "Ru(CH3C(CH)C(CH2)CH3)(CO)3* → Ru(CO)3* + CH3C(CH)C(CH2)CH3*", "rev-vdW-DF2": [-0.63, 0.07, 11.8, 12.0, 12.1], "r²SCAN+rVV10": [-0.69, 0.11, 11.4, 11.6, 11.8], "optB88-vdW": [-0.53, 0.0, 12.7, 12.7, 12.7], "RPBE": [-0.53, 0.0, 13.0, 13.1, 13.1], "bonds_at_the_saddle": "Ru–C 2.80 Å", "log10_prefactor": 12.6}, {"step": "CH3C(CH)C(CH2)CH3* → CH3C(C)C(CH2)CH3* + H*", "rev-vdW-DF2": [-0.33, 0.25, 11.4, 11.7, 12.0], "r²SCAN+rVV10": [-0.37, 0.25, 11.4, 11.8, 12.0], "optB88-vdW": [-0.31, 0.27, 11.2, 11.6, 11.8], "RPBE": [-0.33, 0.25, 11.4, 11.7, 12.0], "bonds_at_the_saddle": "C–H 1.59 Å", "log10_prefactor": 13.9}, {"step": "CH3C(C)C(CH2)CH3* → CH3C(C)C(CH)CH3* + H*", "rev-vdW-DF2": [-0.56, 0.18, 12.2, 12.4, 12.5], "r²SCAN+rVV10": [-0.62, 0.16, 12.5, 12.6, 12.7], "optB88-vdW": [-0.47, 0.27, 11.3, 11.6, 11.9], "RPBE": [-0.53, 0.21, 11.9, 12.1, 12.3], "bonds_at_the_saddle": "C–H 1.49 Å", "log10_prefactor": 14.0}, {"step": "CH3C(C)C(CH)CH3* → CH3C(C)CCH3* + CH*", "rev-vdW-DF2": [0.05, 0.79, 4.9, 6.4, 7.4], "r²SCAN+rVV10": [-0.07, 0.83, 4.5, 6.0, 7.1], "optB88-vdW": [0.05, 0.81, 4.8, 6.2, 7.3], "RPBE": [0.14, 0.83, 4.5, 6.0, 7.1], "bonds_at_the_saddle": "C–C 1.94 Å", "log10_prefactor": 13.3}, {"step": "Ru(CO)3* → Ru(CO)2* + CO*", "note": "Its top isn't a converged saddle, but is held where a learned potential's was.", "rev-vdW-DF2": [-0.11, 0.21, 11.0, 11.3, 11.6], "r²SCAN+rVV10": [-0.18, 0.24, 10.7, 11.1, 11.4], "optB88-vdW": [-0.08, 0.23, 10.8, 11.2, 11.5], "RPBE": [-0.05, 0.26, 10.4, 10.9, 11.2], "log10_prefactor": 13.2}, {"step": "CH3C(C)CCH3* → CH3C(C)CCH2* + H*", "rev-vdW-DF2": [-0.33, 0.33, 10.5, 10.9, 11.2], "r²SCAN+rVV10": [-0.35, 0.35, 10.2, 10.7, 11.1], "optB88-vdW": [-0.26, 0.41, 9.7, 10.2, 10.7], "RPBE": [-0.22, 0.42, 9.6, 10.2, 10.6], "bonds_at_the_saddle": "C–H 1.55 Å", "log10_prefactor": 13.8}, {"step": "CH3C(C)CCH2* → CH3C(C)CCH* + H*", "rev-vdW-DF2": [-0.32, 0.38, 10.3, 10.9, 11.2], "r²SCAN+rVV10": [-0.39, 0.34, 10.7, 11.2, 11.5], "optB88-vdW": [-0.21, 0.48, 9.3, 10.0, 10.5], "RPBE": [-0.26, 0.42, 9.9, 10.5, 10.9], "bonds_at_the_saddle": "C–H 1.52 Å", "log10_prefactor": 14.2}, {"step": "Ru(CO)2* → Ru(CO)* + CO*", "rev-vdW-DF2": [0.18, 0.41, 9.1, 9.9, 10.5], "r²SCAN+rVV10": [0.25, 0.51, 8.0, 9.0, 9.7], "optB88-vdW": [0.07, 0.33, 10.0, 10.6, 11.1], "RPBE": [-0.23, 0.13, 12.1, 12.4, 12.6], "bonds_at_the_saddle": "Ru–O 3.27 Å", "log10_prefactor": 13.5}, {"step": "Ru(CO)* → Ru* + CO*", "rev-vdW-DF2": [-0.19, 0.27, 10.0, 10.5, 10.9], "r²SCAN+rVV10": [-0.21, 0.27, 9.9, 10.5, 10.8], "optB88-vdW": [-0.22, 0.26, 10.1, 10.5, 10.9], "RPBE": [-0.22, 0.31, 9.6, 10.2, 10.6], "bonds_at_the_saddle": "Ru–C 2.84 Å", "log10_prefactor": 12.9}, {"step": "CO* → CO(g)", "times": "3", "rev-vdW-DF2": [2.03, 2.03, -5.3, -1.7, 0.8], "r²SCAN+rVV10": [2.22, 2.22, -7.3, -3.4, -0.6], "optB88-vdW": [1.99, 1.99, -4.8, -1.3, 1.1], "RPBE": [1.65, 1.65, -1.2, 1.7, 3.7], "log10_prefactor": 16.2}, {"step": "2 CH* → C2H2*", "times": "1/2", "rev-vdW-DF2": [0.42, 1.22, -0.2, 2.1, 3.7], "r²SCAN+rVV10": [0.53, 1.34, -1.6, 1.0, 2.7], "optB88-vdW": [0.45, 1.23, -0.4, 2.0, 3.6], "RPBE": [0.38, 1.17, 0.3, 2.5, 4.1], "bonds_at_the_saddle": "C–C 2.09 Å", "log10_prefactor": 12.8}, {"step": "C2H2* → CHC* + H*", "times": "1/2", "rev-vdW-DF2": [-0.07, 0.68, 7.3, 8.3, 9.1], "r²SCAN+rVV10": [-0.15, 0.65, 7.6, 8.6, 9.4], "optB88-vdW": [-0.02, 0.73, 6.7, 7.9, 8.8], "RPBE": [-0.01, 0.74, 6.6, 7.8, 8.7], "bonds_at_the_saddle": "C–H 1.59 Å", "log10_prefactor": 14.3}, {"step": "CHC* → C2* + H*", "times": "1/2", "rev-vdW-DF2": [0.48, 1.31, 0.7, 2.9, 4.5], "r²SCAN+rVV10": [0.42, 1.31, 0.7, 2.9, 4.5], "optB88-vdW": [0.52, 1.35, 0.3, 2.6, 4.2], "RPBE": [0.55, 1.37, 0.0, 2.4, 4.0], "bonds_at_the_saddle": "C–H 1.60 Å", "log10_prefactor": 14.4}, {"step": "2 H* → H2*, with no saddle by assumption", "times": "3", "note": "Many starts of H2* fell apart as they relaxed on the learned potential PET-MAD, so the simulation lets it split and rejoin with no saddle, beside any path that has one. DFT didn't test that.", "reaction_energy_eV": {"rev-vdW-DF2": 0.71, "r²SCAN+rVV10": 0.77, "optB88-vdW": 0.67, "RPBE": 0.66}}, {"step": "H2* → H2(g)", "times": "3", "rev-vdW-DF2": [0.52, 0.52, 9.1, 9.9, 10.5], "r²SCAN+rVV10": [0.69, 0.69, 7.3, 8.5, 9.3], "optB88-vdW": [0.44, 0.44, 9.9, 10.6, 11.1], "RPBE": [0.28, 0.28, 11.6, 12.0, 12.3], "log10_prefactor": 14.5}, {"step": "Ru* → Ru(s)", "reaction_energy_eV": {"rev-vdW-DF2": -1.34, "r²SCAN+rVV10": -1.37, "optB88-vdW": -1.26, "RPBE": -1.24}}]}, {"dose": "NH3", "sum": "CH3C(C)CCH* + 6 NH3(g) + 1/2 C2* → 6 HCN(g) + 8 H2(g)", "steps": [{"step": "CH3C(C)CCH* → CH3CC* + CHC*", "rev-vdW-DF2": [0.06, 1.25, 0.7, 2.9, 4.5], "r²SCAN+rVV10": [-0.05, 1.25, 0.6, 2.9, 4.5], "optB88-vdW": [0.12, 1.32, 0.0, 2.3, 4.0], "RPBE": [0.09, 1.33, -0.2, 2.2, 3.9], "bonds_at_the_saddle": "C–C 1.92 Å", "log10_prefactor": 13.9}, {"step": "CH3CC* → CH3C* + C*", "rev-vdW-DF2": [-0.33, 0.95, 3.1, 4.8, 6.0], "r²SCAN+rVV10": [-0.43, 0.98, 2.9, 4.6, 5.9], "optB88-vdW": [-0.35, 0.95, 3.2, 4.9, 6.1], "RPBE": [-0.28, 0.96, 3.0, 4.7, 5.9], "bonds_at_the_saddle": "C–C 2.07 Å", "log10_prefactor": 13.2}, {"step": "CH3C* → CH2C* + H*", "rev-vdW-DF2": [-0.1, 0.47, 8.3, 8.9, 9.4], "r²SCAN+rVV10": [-0.18, 0.42, 8.8, 9.3, 9.8], "optB88-vdW": [-0.01, 0.56, 7.3, 8.1, 8.7], "RPBE": [0.08, 0.64, 6.5, 7.5, 8.2], "bonds_at_the_saddle": "C–H 1.61 Å", "log10_prefactor": 13.1}, {"step": "CH2C* → CHC* + H*", "rev-vdW-DF2": [-0.1, 0.81, 6.2, 7.5, 8.4], "r²SCAN+rVV10": [-0.18, 0.77, 6.6, 7.8, 8.7], "optB88-vdW": [0.03, 0.94, 4.8, 6.3, 7.4], "RPBE": [0.05, 0.93, 4.9, 6.4, 7.4], "bonds_at_the_saddle": "C–H 1.48 Å", "log10_prefactor": 14.6}, {"step": "NH3(g) → NH3*", "times": "6", "rev-vdW-DF2": [-1.19, 0.0, 5.3, 5.2, 5.2], "r²SCAN+rVV10": [-1.3, 0.0, 5.3, 5.2, 5.2], "optB88-vdW": [-1.17, 0.0, 5.3, 5.2, 5.2], "RPBE": [-0.64, 0.0, 5.3, 5.2, 5.2]}, {"step": "NH3* → NH2* + H*", "times": "6", "rev-vdW-DF2": [-0.18, 1.21, 1.0, 3.0, 4.4], "r²SCAN+rVV10": [-0.24, 1.24, 0.7, 2.8, 4.2], "optB88-vdW": [-0.12, 0.4, 2.5, 3.9], "RPBE": [-0.01, 1.36, -0.6, 1.7, 3.2], "bonds_at_the_saddle": "N–H 1.42 Å", "log10_prefactor": 13.7}, {"step": "NH2* → NH* + H*", "times": "6", "rev-vdW-DF2": [-0.68, 0.69, 7.2, 8.2, 9.0], "r²SCAN+rVV10": [-0.77, 0.69, 7.2, 8.2, 9.0], "optB88-vdW": [-0.62, 0.75, 6.6, 7.7, 8.5], "RPBE": [-0.55, 0.79, 6.1, 7.3, 8.2], "bonds_at_the_saddle": "N–H 1.36 Å", "log10_prefactor": 14.3}, {"step": "NH* → H* + N*", "times": "6", "rev-vdW-DF2": [-0.18, 1.07, 3.3, 5.1, 6.3], "r²SCAN+rVV10": [-0.25, 1.1, 3.0, 4.8, 6.1], "optB88-vdW": [-0.13, 1.12, 2.9, 4.7, 6.0], "RPBE": [-0.15, 1.09, 3.2, 5.0, 6.2], "bonds_at_the_saddle": "N–H 1.44 Å", "log10_prefactor": 14.5}, {"step": "CHC* → CH* + C*", "times": "5/2", "rev-vdW-DF2": [-0.3, 1.04, 2.1, 3.9, 5.3], "r²SCAN+rVV10": [-0.41, 1.07, 1.8, 3.7, 5.1], "optB88-vdW": [-0.32, 1.03, 2.2, 4.0, 5.4], "RPBE": [-0.26, 1.05, 2.0, 3.9, 5.2], "bonds_at_the_saddle": "C–C 2.12 Å", "log10_prefactor": 13.1}, {"step": "CH* → C* + H*", "times": "5/2", "rev-vdW-DF2": [0.05, 0.84, 5.2, 6.6, 7.6], "r²SCAN+rVV10": [-0.04, 0.82, 5.4, 6.8, 7.8], "optB88-vdW": [0.11, 0.9, 4.6, 6.1, 7.2], "RPBE": [0.12, 0.9, 4.7, 6.2, 7.2], "bonds_at_the_saddle": "C–H 1.62 Å", "log10_prefactor": 14.1}, {"step": "C2* + H* → CHC*", "times": "1/2", "rev-vdW-DF2": [-0.48, 0.82, 4.7, 6.3, 7.4], "r²SCAN+rVV10": [-0.42, 0.89, 4.1, 5.7, 6.9], "optB88-vdW": [-0.52, 0.83, 4.7, 6.3, 7.3], "RPBE": [-0.55, 0.82, 4.8, 6.3, 7.4], "bonds_at_the_saddle": "C–H 1.60 Å", "log10_prefactor": 13.5}, {"step": "C* + N* → CN*", "times": "6", "rev-vdW-DF2": [0.95, 2.32, -10.8, -6.6, -3.6], "r²SCAN+rVV10": [1.06, 2.52, -13.0, -8.4, -5.1], "optB88-vdW": [0.9, 2.32, -10.9, -6.6, -3.6], "RPBE": [0.79, 2.24, -10.0, -5.8, -2.9], "bonds_at_the_saddle": "C–N 1.90 Å", "log10_prefactor": 13.8}, {"step": "CN* + H* → HCN*", "times": "6", "rev-vdW-DF2": [0.1, 0.85, 4.3, 5.9, 7.0], "r²SCAN+rVV10": [0.2, 0.9, 3.7, 5.4, 6.6], "optB88-vdW": [0.11, 0.86, 4.2, 5.8, 6.9], "RPBE": [0.16, 0.84, 4.4, 6.0, 7.1], "bonds_at_the_saddle": "C–H 1.47 Å", "log10_prefactor": 13.4}, {"step": "HCN* → HCN(g)", "times": "6", "rev-vdW-DF2": [2.05, 2.05, -4.6, -0.9, 1.7], "r²SCAN+rVV10": [2.3, 2.3, -7.3, -3.1, -0.2], "optB88-vdW": [1.86, 1.86, -2.7, 0.7, 3.1], "RPBE": [1.21, 1.21, 4.3, 6.4, 8.0], "log10_prefactor": 17.1}, {"step": "2 H* → H2*, with no saddle by assumption", "times": "8", "values": "as above"}, {"step": "H2* → H2(g)", "times": "8", "values": "as above"}]}]}, "competing_reactions": {"fastest_steps_of_each_reactant_and_ligand": {"Ru(dmbd)(CO)3*": [{"step": "Ru(dmbd)(CO)3* → Ru(CH3C(CH)C(CH2)CH3)(CO)3* + H*", "values": "as above"}, {"step": "Ru(dmbd)(CO)3* → Ru(dmbd)(CO)2* + CO*", "rev-vdW-DF2": [-0.43, 0.2, 10.1, 10.6, 10.9], "r²SCAN+rVV10": [-0.44, 0.17, 10.5, 10.9, 11.1], "optB88-vdW": [-0.41, 0.27, 9.4, 10.0, 10.4], "RPBE": [-0.95, 0.0, 12.6, 12.6, 12.6], "bonds_at_the_saddle": "Ru–C 2.49 Å", "log10_prefactor": 12.4}, {"step": "Ru(dmbd)(CO)3* → Ru(CO)3* + dmbd*", "note": "Its top isn't a converged saddle, but is held where a learned potential's was.", "rev-vdW-DF2": [-0.54, 0.3, 2.7, 4.3], "r²SCAN+rVV10": [-0.63, 1.33, -0.3, 2.1, 3.9], "optB88-vdW": [-0.34, 1.31, -0.1, 2.3, 4.0], "RPBE": [-0.5, 1.12, 1.9, 4.0, 5.4], "log10_prefactor": 13.8}, {"step": "Ru(dmbd)(CO)3* → Ru(dmbd)(CO)3(g)", "rev-vdW-DF2": [3.77, 3.77, -20.1, -13.1, -8.2], "r²SCAN+rVV10": [4.39, 4.39, -26.7, -18.5, -12.8], "optB88-vdW": [3.63, 3.63, -18.7, -11.9, -7.1], "RPBE": [0.92, 0.92, 10.2, 12.0, 13.1], "log10_prefactor": 20.1}], "NH3*": [{"step": "NH3* → NH3(g)", "rev-vdW-DF2": [1.19, 1.19, 3.7, 5.6, 7.0], "r²SCAN+rVV10": [1.3, 1.3, 2.4, 4.6, 6.1], "optB88-vdW": [1.17, 1.17, 3.9, 5.8, 7.2], "RPBE": [0.64, 0.64, 9.5, 10.4, 11.1], "log10_prefactor": 16.1}, {"step": "NH3* + O* → NH2* + OH*", "rev-vdW-DF2": [0.55, 1.15, 1.0, 3.0, 4.4], "r²SCAN+rVV10": [0.57, 1.22, 0.3, 2.4, 3.9], "optB88-vdW": [0.58, 1.14, 1.1, 3.1, 4.5], "RPBE": [0.66, 1.13, 1.2, 3.2, 4.6], "bonds_at_the_saddle": "N–H 2.07 Å, H–O 0.99 Å", "log10_prefactor": 13.1}, {"step": "NH3* → NH2* + H*", "values": "as above"}], "dmbd*": [{"step": "dmbd* → CH3C(CH)C(CH2)CH3* + H*", "rev-vdW-DF2": [-0.42, 0.22, 11.9, 12.1, 12.3], "r²SCAN+rVV10": [-0.47, 0.22, 11.8, 12.1, 12.3], "optB88-vdW": [-0.37, 0.27, 11.4, 11.7, 11.9], "RPBE": [-0.39, 0.25, 11.5, 11.8, 12.0], "bonds_at_the_saddle": "C–H 1.56 Å", "log10_prefactor": 14.0}, {"step": "dmbd* → dmbd(g)", "rev-vdW-DF2": [2.54, 2.54, -9.0, -4.2, -0.8], "r²SCAN+rVV10": [2.95, 2.95, -13.4, -7.8, -3.9], "optB88-vdW": [2.28, 2.28, -6.2, -1.9, 1.1], "RPBE": [0.68, 0.68, 10.8, 12.2, 13.1], "log10_prefactor": 18.2}], "CO*": [{"step": "CO* → CO(g)", "values": "as above"}, {"step": "CO* → C* + O*", "rev-vdW-DF2": [-0.25, 2.03, -8.7, -5.1, -2.5], "r²SCAN+rVV10": [-0.44, 2.07, -9.1, -5.4, -2.8], "optB88-vdW": [-0.18, 2.13, -9.8, -5.9, -3.2], "RPBE": [0.21, 2.42, -12.9, -8.5, -5.4], "bonds_at_the_saddle": "C–O 1.77 Å", "log10_prefactor": 12.8}]}, "the_precursor_alone": {"about": "One dose and purge of the precursor on the clean face at 400 °C, in rev-vdW-DF2's simulation.", "gases_given_off_less_taken_up_per_nm2": {"H2(g)": 8.7, "CO(g)": 8.7, "Ru(dmbd)(CO)3(g)": -2.9, "C2H2(g)": 0.25}, "left_on_each_nm2": {"CH3C(C)CCH*": 2.7, "C2*": 1.5, "CH*": 0.096, "CHC*": 0.061}, "one_of_its_routes": "Ru(dmbd)(CO)3(g) → Ru(s) + CH3C(C)CCH* + 1/2 C2H2(g) + 3 CO(g) + 5/2 H2(g)", "steps": [{"step": "Ru(dmbd)(CO)3(g) → Ru(dmbd)(CO)3*", "values": "as above"}, {"step": "Ru(dmbd)(CO)3* → Ru(CH3C(CH)C(CH2)CH3)(CO)3* + H*", "values": "as above"}, {"step": "Ru(CH3C(CH)C(CH2)CH3)(CO)3* → Ru(CO)3* + CH3C(CH)C(CH2)CH3*", "values": "as above"}, {"step": "CH3C(CH)C(CH2)CH3* → CH3C(C)C(CH2)CH3* + H*", "values": "as above"}, {"step": "CH3C(C)C(CH2)CH3* → CH3C(C)C(CH)CH3* + H*", "values": "as above"}, {"step": "CH3C(C)C(CH)CH3* → CH3C(C)CCH3* + CH*", "values": "as above"}, {"step": "Ru(CO)3* → Ru(CO)2* + CO*", "values": "as above"}, {"step": "CH3C(C)CCH3* → CH3C(C)CCH2* + H*", "values": "as above"}, {"step": "CH3C(C)CCH2* → CH3C(C)CCH* + H*", "values": "as above"}, {"step": "Ru(CO)2* → Ru(CO)* + CO*", "values": "as above"}, {"step": "Ru(CO)* → Ru* + CO*", "values": "as above"}, {"step": "CO* → CO(g)", "times": "3", "values": "as above"}, {"step": "2 CH* → C2H2*", "times": "1/2", "values": "as above"}, {"step": "C2H2* → C2H2(g)", "times": "1/2", "rev-vdW-DF2": [3.22, 3.22, -17.1, -11.2, -7.1], "r²SCAN+rVV10": [3.5, 3.5, -20.1, -13.7, -9.2], "optB88-vdW": [3.0, 3.0, -14.8, -9.3, -5.5], "RPBE": [2.42, 2.42, -8.7, -4.2, -1.1], "log10_prefactor": 17.1}, {"step": "2 H* → H2*, with no saddle by assumption", "times": "5/2", "values": "as above"}, {"step": "H2* → H2(g)", "times": "5/2", "values": "as above"}, {"step": "Ru* → Ru(s)", "values": "as above"}]}, "by_thermodynamics": {"about": "Each reactant's most favourable overall reaction by itself or with the film, whatever its rate, among the calculated solids and this network's gases, by rev-vdW-DF2's free energy at 300 °C.", "Ru(dmbd)(CO)3": {"reaction": "Ru(dmbd)(CO)3(g) → Ru(s) + 5 C(s) + 3/2 CO2(g) + 5/2 CH4(g)", "electronic energy, and free energy at 200, 300 and 400 °C with each gas at 1 bar, in eV": {"rev-vdW-DF2": [-3.3, -4.96, -5.27, -5.58], "r²SCAN+rVV10": [-3.36, -5.02, -5.33, -5.63], "optB88-vdW": [-3.24, -4.9, -5.21, -5.51], "RPBE": [-2.76, -4.42, -4.73, -5.03]}, "agreement": "The functionals agree on the sign at 300 °C, where they differ by up to 0.60 eV, or 12% of its mean size."}, "NH3": {"reaction": "NH3(g) → 3/2 H2(g) + 1/2 N2(g)", "electronic energy, and free energy at 200, 300 and 400 °C with each gas at 1 bar, in eV": {"rev-vdW-DF2": [0.84, -0.01, -0.12, -0.24], "r²SCAN+rVV10": [0.99, 0.14, 0.03, -0.09], "optB88-vdW": [0.77, -0.08, -0.19, -0.31], "RPBE": [0.8, -0.05, -0.16, -0.28]}, "agreement": "The functionals disagree on the sign at 300 °C, where they differ by up to 0.22 eV, or 176% of its mean size."}}, "decomposition_in_the_gas": {"method": "Single points in Gaussian bases in our DFT code, on PBE0-D3(BJ) structures, for the single steps that a search with the learned potential OrbMol-v2 found likeliest. Saddles have transition-state theory's rates, and bonds that break without one a ceiling, from rejoining at every collision. The rates are for 10 Pa of the vapour in 100 Pa of N2, and are forward ones alone, so less is lost where the products rejoin. Surfaces, chains and routes of several steps aren't counted, and can be far faster. Against 5 measured rates of silanes' and aluminium alkyls' eliminations at high pressure, the rates were off by a mean factor of 18.1 in ωB97M-V, 19.8 in PBE0-D3(BJ) and 86.0 in r²SCAN-D4. As free-energy barriers, in ωB97M-V, 8 differences between them of over 0.2 eV (0.68 on average) were 29% off, and 100% had the right sign. So ωB97M-V missed our pass mark (tenfold, with differences under 50% off and 85% right in sign). No transition metal's rate was checked, nor the slowing at low pressure. These rates aren't in the simulation.", "Ru(dmbd)(CO)3": {"fastest_at_400_°C": "Ru(dmbd)(CO)3 → Ru(dmbd)(CO)2 + CO", "log10 of a ceiling on the calculated channels' forward rate per second at 200, 300 and 400 °C": {"ωB97M-V": [0.7, 3.8, 5.8], "PBE0-D3(BJ)": [-1.4, 2.1, 4.5], "r²SCAN-D4": [-1.9, 1.7, 4.2], "ωB97M(2)": [-1.0, 2.4, 4.8], "CCSD(T)": [0.2, 3.4, 5.5]}}, "NH3": {"fastest_at_400_°C": "NH3 → NH2 + H", "log10 of a ceiling on the calculated channels' forward rate per second at 200, 300 and 400 °C": {"ωB97M-V": [-38.2, -29.6, -23.6], "PBE0-D3(BJ)": [-36.8, -28.6, -22.7], "r²SCAN-D4": [-36.3, -28.1, -22.3], "ωB97M(2)": [-38.4, -29.8, -23.8], "CCSD(T)": [-37.9, -29.4, -23.5]}}}}, "simulated_growth": {"about": "Simulated every 25 °C. Growth is the metal's atoms a nm² in the last cycle, and counts from 0.15. It's unlimited, as in chemical vapour deposition, if it's over 30 or if a dose of the precursor by itself still deposits over a quarter as much after 200 to 1,900 s of it, on the shared steps, which lack any traps or routes that this cycle's add. That deposit may then still be changing, by tenfold or more. What one reactant deposits otherwise is named at about that share, and etching is a net loss of the metal. Such rates assume an endless supply of gas. Self-limited growth needn't be saturated, since the cycle may clear the residues that stop a reactant by itself. A window is where growth is self-limited, the metal's share of the deposit is within 9 at.% of the film's, the precursor doesn't go on depositing with its residues, and no foreign solid is named. One is named only if it's favoured at the end of every dose (in unlimited growth, of the precursor's), among the elements and the incomplete set of compounds, nearly all binary, that were calculated. The face also has to hold over one atom a nm² of each of its foreign elements, even if only in whole ligands, so a solid may be favoured within a window too. Of several, the one that gains most for each of its atoms is named, though another may be more stable. All four functionals put every checked deposition from a halide, a carbonyl or RuO4 too far uphill, by about half of its enthalpy's mean size, so a lack of growth, or etching, may be false even where they agree.", "doubt": "The precursor's carbon has no sink in the model's main runs, so any that stays shuts the face, and limits the growth by assumption. A lack of deposition by the precursor alone, or a window's upper end, is therefore no sign that it's stable. In the other limit, if its carbon can also become graphite with no barrier, which may be too easy, the precursor alone first goes on depositing at 275 °C in rev-vdW-DF2. Only bare C atoms and chains become graphite, so any other fragments can jam the face, and delay that by over 100 K. Whether rev-vdW-DF2 has a window rests on which adsorbates are assumed to crowd each other.", "rev-vdW-DF2": {"outcomes": {"50 to 325 °C": "no growth of Ru, with solid C favoured", "350 to 375 °C": "self-limited growth, with solid C favoured", "400 to 650 °C": "self-limited growth"}, "°C": [100, 150, 200, 250, 300, 350, 400], "Ru in a cycle": [0, 0, 0, 0, 0, 0.66, 2.9], "Ru from the precursor alone, with no sink for its carbon": [0.0057, 0, 0, 0, 0, 0, 0.035], "the same if its residues can form solids": [0.0057, 0, 0, 0, 0, 0, 0.06], "Ru from the precursor alone, if its residues can form solids, and its carbon graphite, with no barrier": [0.013, 0, 0, 0.0069, 3.7, 5.2, 38], "C left in broken ligands by its first dose": [9.9, 16, 17, 18, 17, 17, 17], "at_325_°C_where_the_cycles_give_no_growth": {"left_on_each_nm2": {"N*": 7.4, "CH3C(C)CCH*": 3.4, "C2*": 0.3, "CH*": 0.13}, "most_limiting_step": "C* + N* → CN*, in the dose and purge of NH3. Its barrier on the bare face is 2.32 eV. Made ten times faster both ways, it raises the growth a few cycles later from 0.041 to 0.77, the most of 27 tried that pile up no residue. Over the last 20 of 200 more cycles the mean growth is 0.77 with that haste, and 0.041 without."}}, "r²SCAN+rVV10": {"outcomes": {"50 to 350 °C": "no growth of Ru, with solid C favoured", "375 to 425 °C": "self-limited growth, with solid C favoured", "450 to 525 °C": "self-limited growth", "550 to 650 °C": "self-limited growth; the precursor by itself deposits more if its residues can form RuC (which is unstable to its elements at 300 °C, and so stands for an impure film)"}, "°C": [100, 150, 200, 250, 300, 350, 400], "Ru in a cycle": [0, 0, 0, 0, 0, 0.0089, 1.3], "Ru from the precursor alone, with no sink for its carbon": [0.008, 0, 0, 0, 0, 0, 0.0066], "Ru from the precursor alone, if its residues can form solids, and its carbon graphite, with no barrier": [0.0092, 0, 0, 0, 3.7, 4.0, 9.9], "C left in broken ligands by its first dose": [10, 12, 18, 18, 18, 17, 17], "at_350_°C_where_the_cycles_give_no_growth": {"left_on_each_nm2": {"N*": 7.8, "CH3C(C)CCH*": 3.5, "C2*": 0.18, "CH*": 0.11}, "most_limiting_step": "C* + N* → CN*, in the dose and purge of NH3. Its barrier on the bare face is 2.52 eV. Made ten times faster both ways, it raises the growth a few cycles later from 0.0089 to 0.46, the most of 22 tried that pile up no residue. Over the last 20 of 200 more cycles the mean growth is 0.46 with that haste, and 0.0089 without."}}, "optB88-vdW": {"outcomes": {"50 to 300 °C": "no growth of Ru, with solid C favoured", "325 to 400 °C": "self-limited growth, with solid C favoured", "425 to 525 °C": "self-limited growth", "550 to 650 °C": "self-limited growth; the precursor by itself deposits more if its residues can form RuC (which is unstable to its elements at 300 °C, and so stands for an impure film)"}, "°C": [100, 150, 200, 250, 300, 350, 400], "Ru in a cycle": [0, 0, 0, 0, 0.0059, 0.81, 3.0], "Ru from the precursor alone, with no sink for its carbon": [0, 0, 0, 0, 0, 0.011, 0.17], "the same if its residues can form solids": [0, 0, 0, 0, 0, 0.012, 0.24], "Ru from the precursor alone, if its residues can form solids, and its carbon graphite, with no barrier": [0, 0, 0, 0, 3.6, 4.8, 28], "C left in broken ligands by its first dose": [10, 17, 17, 17, 17, 17, 17], "at_300_°C_where_the_cycles_give_no_growth": {"left_on_each_nm2": {"N*": 7.7, "CH3C(C)CCH*": 3.6, "C2*": 0.061}, "most_limiting_step": "C* + N* → CN*, in the dose and purge of NH3. Its barrier on the bare face is 2.32 eV. Made ten times faster both ways, it raises the growth a few cycles later from 0.0059 to 0.18, the most of 22 tried that pile up no residue. Over the last 20 of 200 more cycles the mean growth is 0.18 with that haste, and 0.0059 without."}}, "RPBE": {"outcomes": {"50 to 525 °C": "no growth of Ru, with solid C favoured", "550 to 600 °C": "self-limited growth, with solid C favoured", "625 to 650 °C": "self-limited growth"}, "°C": [100, 150, 200, 250, 300, 350, 400], "Ru in a cycle": [0, 0, 0, 0, 0, 0, 0.011], "Ru from the precursor alone, with no sink for its carbon": [0, 0, 0, 0, 0, 0, 0], "Ru from the precursor alone, if its residues can form solids, and its carbon graphite, with no barrier": [0, 0, 0.59, 4.9, 51, 190, 560], "still_changing_in_the_last_cycle": "50 °C", "C left in broken ligands by its first dose": [6.9, 11, 12, 11, 8.9, 5.8, 4.1], "at_400_°C_where_the_cycles_give_no_growth": {"left_on_each_nm2": {"C*": 3.8, "N*": 2.6, "C2*": 0.19}, "most_limiting_step": "NH3* → NH2* + H*, in the dose and purge of NH3. Its barrier on the bare face is 1.36 eV. Made ten times faster both ways, it raises the growth a few cycles later from 0.011 to 0.041, the most of 26 tried that pile up no residue. Over the last 20 of 200 more cycles the mean growth is 0.044 with that haste, and 0.011 without."}}, "rev-vdW-DF2, if every adsorbate crowds every other": {"50 to 375 °C": "no growth of Ru, with solid C favoured", "400 to 650 °C": "unlimited growth, with solid C favoured; the precursor by itself deposits more if its residues can form RuC (which is unstable to its elements at 300 °C, and so stands for an impure film)"}}, "one_simulated_cycle": {"about": "Cycle 8 of rev-vdW-DF2's simulation at 400 °C, on each nm². Only the largest amounts are given.", "doses": [{"dose": "Ru(dmbd)(CO)3", "gases_given_off_less_taken_up": {"CO(g)": 8.8, "H2(g)": 6.9, "HCN(g)": 4.4, "Ru(dmbd)(CO)3(g)": -2.9, "C2H2(g)": 0.18, "N2(g)": 0.045}, "left_after_its_purge": {"N*": 6.0, "CH3C(C)CCH*": 2.6, "C2*": 1.6, "CH*": 0.12, "CHC*": 0.083}}, {"dose": "NH3", "gases_given_off_less_taken_up": {"H2(g)": 25, "NH3(g)": -18, "HCN(g)": 13, "N2(g)": 0.16, "C2H2(g)": 0.02}, "left_after_its_purge": {"N*": 6.6, "CN*": 3.9}}]}, "simulated_window_up_to_400_°C": {"rev-vdW-DF2": "400 °C", "r²SCAN+rVV10": "none", "optB88-vdW": "none", "RPBE": "none", "agreement": "The functionals disagree on whether there is one.", "rev-vdW-DF2, if every adsorbate crowds every other": "none", "what the precursor's own deposition leaves of each window if its carbon can also become graphite with no barrier": {"rev-vdW-DF2": "none"}, "caveat": "Within rev-vdW-DF2's window, a long dose of the precursor by itself favours solid C. It might go on decomposing on that solid, which the model can't show, so a real window may end far lower.", "solids_within_a_cycle": "At 400 °C rev-vdW-DF2 favours solid C after Ru(dmbd)(CO)3, by 1.12 eV an atom. The model keeps such atoms on top, for another dose to remove, so a real film may be less pure, or that solid.", "self-limited growth, without the window's other conditions": {"rev-vdW-DF2": "350 to 400 °C", "r²SCAN+rVV10": "375 to 400 °C", "optB88-vdW": "325 to 400 °C", "RPBE": "none"}}}